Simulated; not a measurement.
{"material": "CrP₂ on Ge(001)", "family": "metallic compounds on silicon and germanium", "design": {"semiconductor": "Ge", "face": "(001)", "contact": "CrP2"}, "name": "CrP₂ on Ge(001)", "semiconductor": "Ge", "semiconductor_face": "(001)", "contact": "CrP2", "contact_structure": "relaxed from COD 2107004", "contact_space_group": "C2/m", "spin": "none, so any magnetic order is left out", "terminating_element": null, "segregated_element": null, "method": "Periodic cells of alternating semiconductor and contact, each with two interfaces and its own orientation of the contact, which takes the strain. The learned potential PET-MAD chose each cell's endings and arrangement. Our DFT code then relaxed all but the semiconductor's middle in r²SCAN (PAW, 480 eV). A barrier joins r²SCAN's Fermi level to the bulk's HSE06 band edges through the electrostatic potential in that middle, with spin–orbit coupling in the valence edge. It and the interface energy are means of the cell's two interfaces. The interface energy is against the bulk semiconductor and the strained contact, whose strain energy is the learned potential's, at the chemical potentials given, which are in the middle of any range that is left free, and against the pure element for any added atoms. That with no reservoir has each cell at the potentials that favour it least, of those that the two crystals allow. A relaxation has settled once its forces are under 0.12 eV/Å and the next step promises under 0.03 eV, or once they are under 0.35 eV/Å and two steps have gained under 0.03 eV.", "check_against_measurements": {"summary": "This method failed its comparison with measurements on such contacts. Against published barriers of 12 compound contacts on Si and Ge, half of them sputtered nitrides and most with one reading, it was 0.30 eV off (root mean square). The difference between two contacts was 0.36 eV off, which is worse than the 0.26 eV of predicting none, and had the right sign in only 7 of 18 pairs that differ by 0.2 eV or more. Three of the nitrides, including the worst miss, had an amorphous layer at the interface, which the calculation lacks, but it fails without them too. SiGe and interface energies are unchecked. So these values are this method's, and aren't known to be a real contact's.", "properties": {}}, "known_limit": "In the comparison with measurements, six of the seven contacts on Ge whose electron barriers were calculated under 0.35 eV measure 0.49 to 0.60 eV. So a low calculated electron barrier on Ge, or a high one for holes, is probably not a real contact's.", "notes": ["every interface is clean and at 0 K; the search lets the outer 3 to 4 Å of each crystal mix, which for a reactive metal can take up most or all of the contact, as that may be only 11 Å thick", "the search is short and can miss the lowest arrangement, and the barriers have no image lowering or band bending", "the k-mesh is shifted to leave out the zone's centre, so states at a band's very edge aren't sampled; a negative barrier means that the Fermi level lies in the band, and its size is rough", "VASP supplied the band edges' small steps from the k-mesh to the true extrema, and the spin–orbit shift"], "electron_barrier_eV": 0.48, "hole_barrier_eV": 0.17, "hse06_band_gap_eV": 0.65, "interface_energy_J_per_m2": 1.16, "interface_energy_with_no_reservoir_J_per_m2": 1.16, "values_are": "means over the cells", "cells_without_a_result": 0, "barrier_standard_error_eV": 0.1, "barrier_standard_error_is": "from the 0.14 eV by which such a contact's cells usually scatter", "chemical_potentials_against_the_elements_eV": {"Ge": 0.0, "Cr": -0.66, "P": -0.33}, "cells": [{"contact_face": "(001)", "contact_strains_percent": [0.1, -1.3], "area_angstrom2": 96.6, "formula": "Cr32Ge108P64", "electron_barrier_eV": 0.5, "hole_barrier_eV": 0.16, "interface_energy_J_per_m2": 1.2, "k_mesh": [4, 2, 1], "largest_force_eV_per_angstrom": 0.091, "relaxation_settled": true, "thickest_mixed_layer_angstrom": 0.0, "contact_atoms": 96, "contact_atoms_over_3.6_angstrom_from_the_semiconductors": 80, "structure_from_the_learned_potential": {"lattice_angstrom": [[8.027, 0.0, 0.0], [0.0, 12.04, 0.0], [-1.774, 0.488, 39.075]], "species": ["P", "P", "P", "P", "P", "P", "P", "P", "Cr", "Cr", "Cr", "Cr", "Cr", "Cr", "Cr", "Cr", "P", "P", "P", "P", "P", "P", "P", "P", "Ge", "Ge", "Ge", "Ge", "Ge", "Ge", "Ge", "Ge", "Ge", "Ge", "Ge", "Ge", "Ge", "Ge", "Ge", "Ge", "Ge", "Ge", "Ge", "Ge", "Ge", "Ge", "Ge", "Ge", "Ge", "Ge", "Ge", "Ge", "Ge", "Ge", "Ge", "Ge", "Ge", "Ge", "Ge", "Ge", "Ge", "Ge", "Ge", "Ge", "Ge", "Ge", "Ge", "Ge", "Ge", "Ge", "Ge", "Ge", "Ge", "Ge", "Ge", "Ge", "Ge", "Ge", "Ge", "Ge", "Ge", "Ge", "Ge", "Ge", "Ge", "Ge", "Ge", "Ge", "Ge", "Ge", "Ge", "Ge", "Ge", "Ge", "Ge", "Ge", "Ge", "Ge", "Ge", "Ge", "Ge", "Ge", "Ge", "Ge", "Ge", "Ge", "Ge", "Ge", "Ge", "Ge", "Ge", "Ge", "Ge", "Ge", "Ge", "Ge", "Ge", "Ge", "Ge", "Ge", "Ge", "Ge", "Ge", "Ge", "Ge", "Ge", "Ge", "Ge", "Ge", "Ge", "Ge", "Ge", "P", "P", "P", "P", "P", "P", "P", "P", "Cr", "Cr", "Cr", "Cr", "Cr", "Cr", "Cr", "Cr", "P", "P", "P", "P", "P", "P", "P", "P", "P", "P", "P", "P", "P", "P", "P", "P", "Cr", "Cr", "Cr", "Cr", "Cr", "Cr", "Cr", "Cr", "P", "P", "P", "P", "P", "P", "P", "P", "P", "P", "P", "P", "P", "P", "P", "P", "Cr", "Cr", "Cr", "Cr", "Cr", "Cr", "Cr", "Cr", "P", "P", "P", "P", "P", "P", "P", "P"], "cartesian_positions_angstrom": [[0.094, 7.342, -16.591], [4.106, 8.728, -16.591], [0.107, 4.208, -16.568], [4.12, 11.865, -16.566], [0.074, 1.244, -16.462], [4.087, 2.793, -16.463], [4.093, 5.781, -16.438], [0.079, 10.293, -16.434], [5.882, 4.318, -16.116], [1.867, 11.752, -16.11], [5.873, 7.263, -16.078], [1.86, 8.805, -16.083], [1.785, 2.718, -15.936], [5.798, 1.316, -15.936], [5.723, 10.274, -15.852], [1.709, 5.799, -15.853], [3.275, 10.297, -14.893], [7.288, 5.766, -14.893], [2.02, 4.139, -14.156], [6.032, 11.936, -14.158], [1.985, 7.586, -14.185], [6.002, 8.489, -14.182], [5.958, 3.22, -14.168], [1.947, 0.81, -14.163], [3.979, 0.039, -12.851], [7.99, 3.998, -12.854], [4.007, 8.031, -12.855], [8.023, 8.043, -12.851], [4.026, 3.898, -12.832], [8.037, 0.133, -12.831], [4.111, 5.985, -11.464], [0.099, 10.088, -11.461], [3.964, 10.051, -11.401], [7.977, 6.02, -11.4], [8.008, 2.061, -11.316], [3.995, 1.972, -11.314], [6.052, 10.061, -10.055], [2.038, 6.006, -10.055], [2.014, 10.045, -9.931], [6.026, 6.022, -9.932], [6.005, 2.035, -9.914], [1.991, 1.991, -9.914], [2.022, 7.998, -8.566], [6.035, 8.068, -8.566], [6.031, 12.033, -8.545], [2.017, 4.034, -8.545], [6.016, 4.031, -8.489], [2.003, 12.035, -8.488], [4.026, 8.039, -7.129], [8.039, 8.022, -7.128], [8.042, 4.027, -7.103], [4.029, 12.036, -7.102], [8.017, 12.034, -7.089], [4.003, 4.027, -7.09], [4.014, 2.008, -5.68], [4.015, 6.039, -5.681], [4.014, 10.031, -5.68], [0.001, 2.012, -5.68], [0.0, 6.029, -5.68], [0.002, 10.021, -5.681], [6.02, 10.033, -4.257], [6.02, 2.007, -4.257], [6.02, 6.02, -4.257], [2.007, 10.033, -4.257], [2.007, 2.007, -4.257], [2.007, 6.02, -4.257], [6.02, 12.04, -2.838], [6.02, 4.013, -2.838], [6.02, 8.027, -2.838], [2.007, 12.04, -2.838], [2.007, 4.013, -2.838], [2.007, 8.027, -2.838], [0.0, 8.027, -1.419], [0.0, 0.0, -1.419], [0.0, 4.013, -1.419], [4.013, 8.027, -1.419], [4.013, 0.0, -1.419], [4.013, 4.013, -1.419], [0.0, 10.033, 0.0], [0.0, 2.007, 0.0], [0.0, 6.02, 0.0], [4.013, 10.033, 0.0], [4.013, 2.007, 0.0], [4.013, 6.02, 0.0], [2.007, 6.02, 1.419], [2.007, 10.033, 1.419], [2.007, 2.007, 1.419], [6.02, 6.02, 1.419], [6.02, 10.033, 1.419], [6.02, 2.007, 1.419], [2.007, 8.027, 2.838], [2.007, 12.04, 2.838], [2.007, 4.013, 2.838], [6.02, 8.027, 2.838], [6.02, 12.04, 2.838], [6.02, 4.013, 2.838], [4.013, 4.013, 4.257], [4.013, 8.027, 4.257], [4.013, 0.0, 4.257], [8.027, 4.013, 4.257], [8.027, 8.027, 4.257], [8.027, 0.0, 4.257], [4.025, 6.025, 5.672], [4.003, 10.036, 5.697], [3.999, 2.0, 5.679], [8.013, 6.026, 5.679], [8.017, 10.03, 5.697], [8.038, 2.002, 5.672], [2.01, 6.027, 7.068], [6.023, 1.992, 7.068], [6.014, 6.03, 7.125], [2.0, 1.991, 7.125], [1.994, 10.066, 7.138], [6.008, 9.994, 7.137], [6.034, 3.986, 8.49], [2.022, 4.032, 8.492], [2.004, 8.02, 8.506], [6.017, 12.039, 8.507], [1.98, 0.016, 8.629], [5.994, 8.004, 8.629], [0.016, 4.043, 9.888], [4.032, 3.965, 9.889], [0.054, 8.006, 9.978], [4.067, 12.044, 9.978], [3.921, 7.974, 10.036], [7.934, 0.035, 10.037], [3.996, 5.888, 11.407], [8.01, 2.12, 11.409], [4.016, 10.021, 11.426], [0.002, 10.028, 11.427], [0.03, 5.977, 11.423], [4.044, 2.033, 11.426], [2.059, 5.212, 12.741], [6.077, 2.803, 12.742], [2.026, 10.478, 12.757], [6.037, 9.576, 12.759], [6.006, 6.128, 12.731], [1.993, 1.887, 12.732], [4.758, 0.249, 13.472], [0.744, 7.764, 13.472], [6.322, 7.79, 14.424], [2.31, 0.225, 14.425], [6.249, 4.706, 14.508], [2.234, 3.306, 14.511], [6.172, 10.799, 14.654], [2.16, 9.258, 14.654], [2.15, 6.31, 14.687], [6.165, 1.705, 14.688], [7.954, 0.243, 15.014], [3.94, 7.771, 15.011], [3.949, 4.779, 15.038], [7.962, 3.229, 15.038], [3.914, 1.815, 15.143], [7.928, 6.197, 15.141], [3.928, 10.721, 15.166], [7.941, 9.332, 15.166], [1.649, 1.752, 16.272], [5.658, 3.269, 16.328], [1.644, 4.746, 16.326], [5.662, 6.263, 16.267], [1.665, 7.781, 16.444], [5.661, 9.242, 16.312], [1.646, 10.817, 16.309], [5.676, 0.236, 16.443], [7.423, 1.739, 17.011], [3.374, 3.275, 17.018], [7.385, 4.738, 17.017], [3.409, 6.268, 17.01], [7.39, 7.765, 17.0], [3.395, 9.258, 17.033], [7.408, 10.801, 17.036], [3.374, 0.25, 17.003], [4.066, 1.768, 18.612], [0.06, 3.241, 18.614], [4.07, 4.768, 18.619], [0.04, 6.246, 18.612], [4.089, 7.757, 18.616], [0.053, 9.289, 18.616], [4.056, 10.773, 18.624], [0.072, 0.253, 18.629], [6.204, 1.74, 19.03], [2.188, 3.267, 19.034], [6.207, 4.74, 19.037], [2.174, 6.256, 19.021], [6.218, 7.776, 19.025], [2.192, 9.26, 19.033], [6.185, 10.792, 19.034], [2.206, 0.263, 19.036], [2.887, 1.771, 20.629], [6.9, 3.235, 20.628], [2.849, 4.771, 20.635], [6.897, 6.26, 20.642], [2.866, 7.749, 20.612], [6.877, 9.291, 20.615], [2.883, 10.785, 20.646], [6.864, 0.242, 20.637], [0.605, 1.764, 21.327], [4.618, 3.24, 21.323], [0.598, 4.757, 21.379], [4.601, 6.273, 21.208], [0.602, 7.732, 21.341], [4.614, 9.306, 21.341], [0.585, 10.769, 21.207], [4.613, 0.247, 21.382]]}, "structure_relaxed_in_r2scan": {"lattice_angstrom": [[8.027, 0.0, 0.0], [0.0, 12.04, 0.0], [-1.801, 0.488, 39.095]], "species": ["P", "P", "P", "P", "P", "P", "P", "P", "Cr", "Cr", "Cr", "Cr", "Cr", "Cr", "Cr", "Cr", "P", "P", "P", "P", "P", "P", "P", "P", "Ge", "Ge", "Ge", "Ge", "Ge", "Ge", "Ge", "Ge", "Ge", "Ge", "Ge", "Ge", "Ge", "Ge", "Ge", "Ge", "Ge", "Ge", "Ge", "Ge", "Ge", "Ge", "Ge", "Ge", "Ge", "Ge", "Ge", "Ge", "Ge", "Ge", "Ge", "Ge", "Ge", "Ge", "Ge", "Ge", "Ge", "Ge", "Ge", "Ge", "Ge", "Ge", "Ge", "Ge", "Ge", "Ge", "Ge", "Ge", "Ge", "Ge", "Ge", "Ge", "Ge", "Ge", "Ge", "Ge", "Ge", "Ge", "Ge", "Ge", "Ge", "Ge", "Ge", "Ge", "Ge", "Ge", "Ge", "Ge", "Ge", "Ge", "Ge", "Ge", "Ge", "Ge", "Ge", "Ge", "Ge", "Ge", "Ge", "Ge", "Ge", "Ge", "Ge", "Ge", "Ge", "Ge", "Ge", "Ge", "Ge", "Ge", "Ge", "Ge", "Ge", "Ge", "Ge", "Ge", "Ge", "Ge", "Ge", "Ge", "Ge", "Ge", "Ge", "Ge", "Ge", "Ge", "Ge", "Ge", "P", "P", "P", "P", "P", "P", "P", "P", "Cr", "Cr", "Cr", "Cr", "Cr", "Cr", "Cr", "Cr", "P", "P", "P", "P", "P", "P", "P", "P", "P", "P", "P", "P", "P", "P", "P", "P", "Cr", "Cr", "Cr", "Cr", "Cr", "Cr", "Cr", "Cr", "P", "P", "P", "P", "P", "P", "P", "P", "P", "P", "P", "P", "P", "P", "P", "P", "Cr", "Cr", "Cr", "Cr", "Cr", "Cr", "Cr", "Cr", "P", "P", "P", "P", "P", "P", "P", "P"], "cartesian_positions_angstrom": [[0.134, 7.315, -16.601], [4.146, 8.753, -16.605], [0.159, 4.23, -16.566], [4.175, 11.84, -16.551], [0.114, 1.254, -16.496], [4.129, 2.775, -16.494], [4.125, 5.791, -16.507], [0.112, 10.266, -16.497], [5.93, 4.319, -16.162], [1.917, 11.751, -16.169], [5.913, 7.268, -16.11], [1.899, 8.795, -16.105], [1.814, 2.726, -15.918], [5.829, 1.305, -15.914], [5.778, 10.276, -15.867], [1.766, 5.786, -15.872], [3.322, 10.29, -14.926], [7.336, 5.778, -14.928], [2.025, 4.159, -14.132], [6.039, 11.903, -14.13], [1.925, 7.641, -14.159], [5.934, 8.42, -14.162], [5.915, 3.306, -14.152], [1.897, 0.716, -14.154], [3.942, 0.012, -12.843], [7.958, 4.005, -12.84], [3.937, 8.048, -12.816], [7.95, 8.009, -12.818], [3.997, 3.894, -12.796], [8.009, 0.127, -12.796], [4.086, 5.988, -11.447], [0.072, 10.07, -11.449], [3.949, 10.055, -11.372], [7.962, 6.004, -11.372], [8.003, 2.062, -11.31], [3.988, 1.956, -11.313], [6.034, 10.055, -10.034], [2.021, 6.003, -10.033], [1.989, 10.046, -9.917], [6.002, 6.011, -9.916], [5.997, 2.039, -9.908], [1.985, 1.978, -9.907], [2.013, 7.999, -8.561], [6.026, 8.058, -8.561], [6.022, 12.033, -8.545], [2.009, 4.024, -8.545], [6.003, 4.025, -8.482], [1.99, 12.032, -8.482], [4.017, 8.038, -7.126], [8.03, 8.018, -7.126], [8.034, 4.022, -7.104], [4.02, 12.034, -7.104], [8.007, 12.034, -7.088], [3.994, 4.022, -7.087], [4.013, 2.005, -5.681], [4.014, 6.035, -5.684], [4.013, 10.031, -5.682], [-0.0, 2.011, -5.681], [-0.0, 6.024, -5.682], [0.0, 10.02, -5.684], [6.02, 10.033, -4.257], [6.02, 2.007, -4.257], [6.02, 6.02, -4.257], [2.007, 10.033, -4.257], [2.007, 2.007, -4.257], [2.007, 6.02, -4.257], [6.02, 12.04, -2.838], [6.02, 4.013, -2.838], [6.02, 8.027, -2.838], [2.007, 12.04, -2.838], [2.007, 4.013, -2.838], [2.007, 8.027, -2.838], [0.0, 8.027, -1.419], [0.0, 0.0, -1.419], [0.0, 4.013, -1.419], [4.013, 8.027, -1.419], [4.013, 0.0, -1.419], [4.013, 4.013, -1.419], [0.0, 10.033, 0.0], [0.0, 2.007, 0.0], [0.0, 6.02, 0.0], [4.013, 10.033, 0.0], [4.013, 2.007, 0.0], [4.013, 6.02, 0.0], [2.007, 6.02, 1.419], [2.007, 10.033, 1.419], [2.007, 2.007, 1.419], [6.02, 6.02, 1.419], [6.02, 10.033, 1.419], [6.02, 2.007, 1.419], [2.007, 8.027, 2.838], [2.007, 12.04, 2.838], [2.007, 4.013, 2.838], [6.02, 8.027, 2.838], [6.02, 12.04, 2.838], [6.02, 4.013, 2.838], [4.013, 4.013, 4.257], [4.013, 8.027, 4.257], [4.013, 0.0, 4.257], [8.027, 4.013, 4.257], [8.027, 8.027, 4.257], [8.027, 0.0, 4.257], [4.036, 6.023, 5.669], [4.013, 10.038, 5.694], [4.01, 2.002, 5.679], [8.023, 6.025, 5.678], [8.026, 10.028, 5.694], [8.049, 2.003, 5.669], [2.025, 6.029, 7.058], [6.038, 1.997, 7.058], [6.023, 6.028, 7.122], [2.01, 1.998, 7.121], [2.004, 10.063, 7.129], [6.017, 10.003, 7.13], [6.05, 3.982, 8.483], [2.036, 4.044, 8.482], [2.03, 8.017, 8.489], [6.043, 12.049, 8.488], [2.0, 0.017, 8.605], [6.013, 8.009, 8.606], [0.032, 4.066, 9.887], [4.045, 3.96, 9.885], [0.071, 8.008, 9.945], [4.085, 12.057, 9.944], [3.948, 7.992, 10.019], [7.961, 0.033, 10.017], [4.041, 5.897, 11.368], [8.054, 2.126, 11.368], [4.1, 10.052, 11.39], [0.086, 10.015, 11.387], [0.082, 6.01, 11.415], [4.092, 2.016, 11.412], [2.129, 5.306, 12.725], [6.138, 2.718, 12.723], [2.101, 10.424, 12.73], [6.118, 9.642, 12.733], [6.013, 6.16, 12.702], [2.0, 1.864, 12.704], [4.721, 0.246, 13.499], [0.708, 7.773, 13.497], [6.279, 7.788, 14.437], [2.264, 0.237, 14.441], [6.229, 4.719, 14.486], [2.216, 3.297, 14.49], [6.145, 10.795, 14.68], [2.132, 9.268, 14.675], [2.114, 6.313, 14.74], [6.127, 1.704, 14.732], [7.932, 0.233, 15.078], [3.919, 7.798, 15.069], [3.917, 4.77, 15.067], [7.929, 3.248, 15.064], [3.872, 1.794, 15.136], [7.882, 6.223, 15.122], [3.897, 10.748, 15.171], [7.912, 9.31, 15.176], [1.651, 1.759, 16.313], [5.627, 3.274, 16.323], [1.611, 4.734, 16.322], [5.669, 6.257, 16.315], [1.637, 7.799, 16.471], [5.643, 9.258, 16.32], [1.63, 10.798, 16.322], [5.643, 0.228, 16.472], [7.419, 1.726, 17.007], [3.347, 3.273, 17.01], [7.355, 4.74, 17.007], [3.408, 6.288, 17.001], [7.366, 7.763, 16.992], [3.382, 9.239, 17.044], [7.393, 10.827, 17.046], [3.345, 0.259, 16.999], [4.06, 1.769, 18.62], [0.044, 3.248, 18.617], [4.042, 4.765, 18.614], [0.033, 6.242, 18.612], [4.083, 7.758, 18.629], [0.039, 9.289, 18.617], [4.035, 10.781, 18.626], [0.051, 0.256, 18.64], [6.216, 1.746, 19.051], [2.188, 3.264, 19.048], [6.198, 4.743, 19.045], [2.181, 6.255, 19.025], [6.223, 7.771, 19.04], [2.193, 9.263, 19.049], [6.176, 10.793, 19.037], [2.199, 0.27, 19.053], [2.902, 1.772, 20.658], [6.91, 3.239, 20.655], [2.838, 4.786, 20.658], [6.912, 6.253, 20.666], [2.864, 7.725, 20.62], [6.875, 9.313, 20.621], [2.892, 10.789, 20.674], [6.85, 0.224, 20.664], [0.62, 1.777, 21.344], [4.63, 3.238, 21.342], [0.58, 4.753, 21.353], [4.615, 6.284, 21.194], [0.601, 7.754, 21.343], [4.614, 9.294, 21.345], [0.595, 10.754, 21.196], [4.588, 0.255, 21.35]]}}, {"contact_face": "(10-1)", "contact_strains_percent": [4.1, 0.1], "area_angstrom2": 96.6, "formula": "Cr32Ge96P64", "electron_barrier_eV": 0.47, "hole_barrier_eV": 0.18, "interface_energy_J_per_m2": 1.12, "k_mesh": [4, 2, 1], "largest_force_eV_per_angstrom": 0.116, "relaxation_settled": true, "thickest_mixed_layer_angstrom": 0.0, "contact_atoms": 96, "contact_atoms_over_3.6_angstrom_from_the_semiconductors": 76, "structure_from_the_learned_potential": {"lattice_angstrom": [[8.027, 0.0, 0.0], [0.0, 12.04, 0.0], [3.315, 2.493, 37.085]], "species": ["P", "P", "P", "P", "P", "P", "P", "P", "P", "P", "P", "P", "Cr", "Cr", "Cr", "Cr", "Cr", "Cr", "Cr", "Cr", "P", "P", "P", "P", "P", "P", "P", "P", "Ge", "Ge", "Ge", "Ge", "Ge", "Ge", "Ge", "Ge", "Ge", "Ge", "Ge", "Ge", "Ge", "Ge", "Ge", "Ge", "Ge", "Ge", "Ge", "Ge", "Ge", "Ge", "Ge", "Ge", "Ge", "Ge", "Ge", "Ge", "Ge", "Ge", "Ge", "Ge", "Ge", "Ge", "Ge", "Ge", "Ge", "Ge", "Ge", "Ge", "Ge", "Ge", "Ge", "Ge", "Ge", "Ge", "Ge", "Ge", "Ge", "Ge", "Ge", "Ge", "Ge", "Ge", "Ge", "Ge", "Ge", "Ge", "Ge", "Ge", "Ge", "Ge", "Ge", "Ge", "Ge", "Ge", "Ge", "Ge", "Ge", "Ge", "Ge", "Ge", "Ge", "Ge", "Ge", "Ge", "Ge", "Ge", "Ge", "Ge", "Ge", "Ge", "Ge", "Ge", "Ge", "Ge", "Ge", "Ge", "Ge", "Ge", "Ge", "Ge", "Ge", "Ge", "Ge", "Ge", "P", "P", "P", "P", "P", "P", "P", "P", "Cr", "Cr", "Cr", "Cr", "Cr", "Cr", "Cr", "Cr", "P", "P", "P", "P", "P", "P", "P", "P", "P", "P", "P", "P", "P", "P", "P", "P", "Cr", "Cr", "Cr", "Cr", "Cr", "Cr", "Cr", "Cr", "P", "P", "P", "P", "P", "P", "P", "P", "P", "P", "P", "P", "P", "P", "P", "P", "Cr", "Cr", "Cr", "Cr", "Cr", "Cr", "Cr", "Cr", "P", "P", "P", "P"], "cartesian_positions_angstrom": [[2.828, 10.044, -16.443], [2.823, 4.021, -16.384], [2.818, 7.04, -16.387], [2.818, 1.006, -16.391], [0.748, 8.538, -15.804], [0.749, 11.545, -15.806], [0.761, 2.506, -15.775], [0.76, 5.534, -15.772], [5.324, 8.559, -14.98], [5.325, 11.527, -14.981], [5.335, 5.538, -14.947], [5.336, 2.505, -14.95], [7.16, 10.043, -14.865], [7.17, 4.021, -14.809], [7.166, 7.053, -14.807], [7.167, 0.992, -14.811], [1.816, 10.044, -14.361], [1.838, 4.022, -14.268], [1.835, 7.07, -14.251], [1.837, 0.974, -14.253], [3.484, 2.476, -13.614], [3.483, 5.561, -13.611], [3.492, 8.594, -13.616], [3.492, 11.484, -13.616], [0.231, 2.492, -13.313], [0.229, 5.554, -13.31], [0.234, 8.589, -13.317], [0.232, 11.496, -13.319], [3.96, 10.041, -11.718], [0.029, 10.049, -11.438], [4.002, 2.766, -11.313], [3.998, 5.273, -11.311], [8.047, 5.268, -11.032], [8.049, 2.771, -11.032], [5.944, 10.039, -10.161], [2.072, 10.04, -10.072], [5.963, 2.092, -9.956], [5.961, 5.941, -9.952], [2.079, 2.132, -9.881], [2.076, 5.905, -9.878], [6.005, 8.05, -8.661], [6.004, 12.027, -8.659], [2.044, 12.05, -8.623], [2.043, 8.03, -8.624], [5.971, 4.016, -8.409], [2.05, 4.018, -8.326], [8.029, 8.033, -7.194], [8.029, 12.041, -7.193], [4.031, 12.037, -7.153], [4.031, 8.038, -7.154], [8.007, 4.016, -7.033], [4.03, 4.017, -6.951], [4.019, 1.967, -5.654], [4.02, 6.067, -5.654], [4.017, 10.037, -5.703], [-0.005, 1.98, -5.684], [-0.005, 6.053, -5.684], [-0.001, 10.036, -5.726], [6.02, 10.033, -4.257], [6.02, 2.007, -4.257], [6.02, 6.02, -4.257], [2.007, 10.033, -4.257], [2.007, 2.007, -4.257], [2.007, 6.02, -4.257], [6.02, 12.04, -2.838], [6.02, 4.013, -2.838], [6.02, 8.027, -2.838], [2.007, 12.04, -2.838], [2.007, 4.013, -2.838], [2.007, 8.027, -2.838], [0.0, 8.027, -1.419], [0.0, 0.0, -1.419], [0.0, 4.013, -1.419], [4.013, 8.027, -1.419], [4.013, 0.0, -1.419], [4.013, 4.013, -1.419], [0.0, 10.033, 0.0], [0.0, 2.007, 0.0], [0.0, 6.02, 0.0], [4.013, 10.033, 0.0], [4.013, 2.007, 0.0], [4.013, 6.02, 0.0], [2.007, 6.02, 1.419], [2.007, 10.033, 1.419], [2.007, 2.007, 1.419], [6.02, 6.02, 1.419], [6.02, 10.033, 1.419], [6.02, 2.007, 1.419], [2.007, 8.027, 2.838], [2.007, 12.04, 2.838], [2.007, 4.013, 2.838], [6.02, 8.027, 2.838], [6.02, 12.04, 2.838], [6.02, 4.013, 2.838], [4.013, 4.013, 4.257], [4.013, 8.027, 4.257], [4.013, 0.0, 4.257], [8.027, 4.013, 4.257], [8.027, 8.027, 4.257], [8.027, 0.0, 4.257], [4.013, 6.019, 5.743], [4.012, 10.034, 5.744], [4.033, 2.006, 5.63], [8.013, 6.02, 5.715], [8.013, 10.033, 5.716], [8.012, 2.006, 5.58], [1.973, 2.002, 6.931], [6.062, 2.001, 7.011], [1.974, 6.017, 7.185], [1.974, 10.028, 7.187], [6.034, 10.007, 7.221], [6.035, 6.039, 7.221], [1.934, 3.9, 8.463], [1.936, 0.104, 8.466], [6.071, 3.938, 8.534], [6.074, 0.065, 8.538], [1.943, 8.021, 8.64], [6.094, 8.023, 8.731], [3.99, 0.755, 9.612], [3.988, 3.253, 9.612], [0.008, 3.261, 9.889], [0.009, 0.751, 9.89], [3.983, 8.02, 10.01], [0.056, 8.02, 10.284], [3.775, 9.475, 11.886], [3.776, 6.566, 11.889], [3.774, 0.472, 11.887], [3.775, 3.538, 11.888], [0.517, 9.464, 12.182], [0.515, 6.576, 12.186], [0.524, 0.462, 12.188], [0.524, 3.544, 12.189], [2.174, 10.996, 12.825], [2.173, 5.051, 12.83], [2.171, 2.005, 12.846], [2.192, 8.023, 12.934], [4.866, 11.012, 13.38], [4.865, 5.032, 13.386], [4.862, 2.004, 13.384], [4.874, 8.022, 13.435], [6.696, 0.484, 13.523], [6.696, 3.516, 13.526], [6.706, 6.533, 13.553], [6.708, 9.503, 13.55], [3.25, 3.517, 14.353], [3.252, 0.49, 14.35], [3.262, 9.527, 14.378], [3.262, 6.519, 14.382], [1.19, 11.025, 14.962], [1.19, 5.019, 14.967], [1.185, 2.004, 14.96], [1.181, 8.021, 15.016], [5.809, 2.004, 15.471], [5.808, 5.011, 15.483], [5.807, 8.021, 15.517], [5.811, 11.033, 15.475], [7.556, 3.51, 15.89], [7.555, 6.515, 15.915], [7.555, 9.525, 15.91], [7.556, 0.495, 15.886], [2.337, 3.511, 16.542], [2.336, 6.514, 16.563], [2.336, 9.528, 16.559], [2.337, 0.495, 16.532], [4.106, 5.011, 16.947], [4.098, 8.018, 16.966], [4.106, 11.027, 16.935], [4.104, 2.004, 16.929], [0.66, 5.01, 17.486], [0.66, 8.02, 17.501], [0.662, 11.03, 17.477], [0.662, 2.004, 17.47], [6.664, 3.507, 18.174], [6.663, 6.514, 18.189], [6.662, 9.527, 18.182], [6.664, 0.497, 18.157], [3.215, 3.507, 18.716], [3.216, 6.513, 18.734], [3.215, 9.529, 18.727], [3.223, 0.499, 18.695], [4.986, 5.007, 19.117], [4.986, 8.023, 19.125], [4.987, 11.03, 19.099], [4.986, 2.005, 19.094], [7.794, 5.008, 19.768], [7.794, 8.022, 19.772], [7.796, 11.032, 19.746], [7.796, 2.003, 19.742], [1.512, 6.512, 20.193], [1.512, 9.522, 20.186], [1.515, 0.495, 20.144], [1.514, 3.505, 20.18]]}, "structure_relaxed_in_r2scan": {"lattice_angstrom": [[8.027, 0.0, 0.0], [0.0, 12.04, 0.0], [3.367, 2.497, 37.082]], "species": ["P", "P", "P", "P", "P", "P", "P", "P", "P", "P", "P", "P", "Cr", "Cr", "Cr", "Cr", "Cr", "Cr", "Cr", "Cr", "P", "P", "P", "P", "P", "P", "P", "P", "Ge", "Ge", "Ge", "Ge", "Ge", "Ge", "Ge", "Ge", "Ge", "Ge", "Ge", "Ge", "Ge", "Ge", "Ge", "Ge", "Ge", "Ge", "Ge", "Ge", "Ge", "Ge", "Ge", "Ge", "Ge", "Ge", "Ge", "Ge", "Ge", "Ge", "Ge", "Ge", "Ge", "Ge", "Ge", "Ge", "Ge", "Ge", "Ge", "Ge", "Ge", "Ge", "Ge", "Ge", "Ge", "Ge", "Ge", "Ge", "Ge", "Ge", "Ge", "Ge", "Ge", "Ge", "Ge", "Ge", "Ge", "Ge", "Ge", "Ge", "Ge", "Ge", "Ge", "Ge", "Ge", "Ge", "Ge", "Ge", "Ge", "Ge", "Ge", "Ge", "Ge", "Ge", "Ge", "Ge", "Ge", "Ge", "Ge", "Ge", "Ge", "Ge", "Ge", "Ge", "Ge", "Ge", "Ge", "Ge", "Ge", "Ge", "Ge", "Ge", "Ge", "Ge", "Ge", "Ge", "P", "P", "P", "P", "P", "P", "P", "P", "Cr", "Cr", "Cr", "Cr", "Cr", "Cr", "Cr", "Cr", "P", "P", "P", "P", "P", "P", "P", "P", "P", "P", "P", "P", "P", "P", "P", "P", "Cr", "Cr", "Cr", "Cr", "Cr", "Cr", "Cr", "Cr", "P", "P", "P", "P", "P", "P", "P", "P", "P", "P", "P", "P", "P", "P", "P", "P", "Cr", "Cr", "Cr", "Cr", "Cr", "Cr", "Cr", "Cr", "P", "P", "P", "P"], "cartesian_positions_angstrom": [[2.824, 10.041, -16.412], [2.855, 4.019, -16.373], [2.844, 7.029, -16.369], [2.842, 1.011, -16.371], [0.726, 8.535, -15.795], [0.726, 11.546, -15.796], [0.723, 2.508, -15.799], [0.723, 5.531, -15.798], [5.304, 8.543, -14.976], [5.303, 11.538, -14.977], [5.302, 5.527, -14.952], [5.302, 2.512, -14.953], [7.158, 10.04, -14.831], [7.194, 4.02, -14.82], [7.178, 7.045, -14.807], [7.178, 0.995, -14.809], [1.801, 10.04, -14.3], [1.815, 4.019, -14.296], [1.813, 7.067, -14.257], [1.814, 0.973, -14.258], [3.451, 2.496, -13.592], [3.451, 5.543, -13.59], [3.465, 8.577, -13.571], [3.465, 11.504, -13.571], [0.23, 2.508, -13.297], [0.228, 5.53, -13.296], [0.205, 8.566, -13.249], [0.204, 11.515, -13.249], [3.947, 10.039, -11.719], [0.022, 10.039, -11.391], [3.994, 2.769, -11.304], [3.994, 5.266, -11.303], [8.036, 5.264, -11.013], [8.036, 2.771, -11.014], [5.929, 10.036, -10.12], [2.083, 10.037, -10.059], [5.955, 2.087, -9.955], [5.954, 5.946, -9.953], [2.073, 2.119, -9.893], [2.073, 5.914, -9.891], [5.998, 8.037, -8.635], [5.998, 12.036, -8.636], [2.049, 12.05, -8.61], [2.049, 8.024, -8.61], [5.969, 4.015, -8.412], [2.054, 4.016, -8.342], [8.03, 8.03, -7.191], [8.03, 12.041, -7.192], [4.028, 12.039, -7.14], [4.028, 8.032, -7.14], [8.009, 4.015, -7.047], [4.031, 4.015, -6.958], [4.019, 1.971, -5.653], [4.019, 6.059, -5.653], [4.017, 10.035, -5.699], [-0.004, 1.982, -5.689], [-0.004, 6.047, -5.689], [-0.001, 10.035, -5.728], [6.02, 10.033, -4.257], [6.02, 2.007, -4.257], [6.02, 6.02, -4.257], [2.007, 10.033, -4.257], [2.007, 2.007, -4.257], [2.007, 6.02, -4.257], [6.02, 12.04, -2.838], [6.02, 4.013, -2.838], [6.02, 8.027, -2.838], [2.007, 12.04, -2.838], [2.007, 4.013, -2.838], [2.007, 8.027, -2.838], [0.0, 8.027, -1.419], [0.0, 0.0, -1.419], [0.0, 4.013, -1.419], [4.013, 8.027, -1.419], [4.013, 0.0, -1.419], [4.013, 4.013, -1.419], [0.0, 10.033, 0.0], [0.0, 2.007, 0.0], [0.0, 6.02, 0.0], [4.013, 10.033, 0.0], [4.013, 2.007, 0.0], [4.013, 6.02, 0.0], [2.007, 6.02, 1.419], [2.007, 10.033, 1.419], [2.007, 2.007, 1.419], [6.02, 6.02, 1.419], [6.02, 10.033, 1.419], [6.02, 2.007, 1.419], [2.007, 8.027, 2.838], [2.007, 12.04, 2.838], [2.007, 4.013, 2.838], [6.02, 8.027, 2.838], [6.02, 12.04, 2.838], [6.02, 4.013, 2.838], [4.013, 4.013, 4.257], [4.013, 8.027, 4.257], [4.013, 0.0, 4.257], [8.027, 4.013, 4.257], [8.027, 8.027, 4.257], [8.027, 0.0, 4.257], [4.006, 6.02, 5.739], [4.006, 10.033, 5.739], [4.026, 2.006, 5.635], [8.01, 6.019, 5.706], [8.011, 10.034, 5.706], [8.007, 2.006, 5.583], [1.966, 2.006, 6.943], [6.056, 2.006, 7.011], [1.966, 6.016, 7.172], [1.966, 10.034, 7.173], [6.033, 10.022, 7.195], [6.034, 6.029, 7.195], [1.939, 3.914, 8.474], [1.939, 0.097, 8.473], [6.076, 3.946, 8.535], [6.076, 0.065, 8.534], [1.927, 8.024, 8.627], [6.101, 8.025, 8.685], [3.998, 0.757, 9.595], [3.998, 3.252, 9.595], [0.012, 3.255, 9.877], [0.012, 0.754, 9.876], [3.984, 8.022, 9.963], [0.058, 8.023, 10.284], [3.79, 9.495, 11.822], [3.791, 6.548, 11.822], [3.767, 0.492, 11.874], [3.766, 3.515, 11.875], [0.53, 9.484, 12.141], [0.529, 6.56, 12.142], [0.544, 0.48, 12.166], [0.543, 3.527, 12.167], [2.182, 10.995, 12.832], [2.182, 5.05, 12.833], [2.18, 2.003, 12.872], [2.193, 8.022, 12.874], [4.841, 11.016, 13.383], [4.841, 5.029, 13.384], [4.826, 2.003, 13.396], [4.862, 8.022, 13.405], [6.717, 0.496, 13.527], [6.717, 3.51, 13.529], [6.717, 6.525, 13.551], [6.717, 9.519, 13.55], [3.27, 3.515, 14.375], [3.27, 0.491, 14.374], [3.266, 9.526, 14.369], [3.266, 6.517, 14.371], [1.149, 11.033, 14.944], [1.151, 5.011, 14.947], [1.139, 2.003, 14.949], [1.169, 8.022, 14.986], [5.803, 2.003, 15.453], [5.802, 5.002, 15.459], [5.811, 8.022, 15.483], [5.804, 11.042, 15.456], [7.566, 3.51, 15.876], [7.567, 6.513, 15.889], [7.567, 9.531, 15.888], [7.566, 0.495, 15.874], [2.332, 3.511, 16.548], [2.332, 6.518, 16.552], [2.331, 9.527, 16.552], [2.332, 0.493, 16.545], [4.116, 5.012, 16.945], [4.112, 8.022, 16.954], [4.116, 11.032, 16.939], [4.113, 2.003, 16.937], [0.685, 5.01, 17.484], [0.69, 8.022, 17.493], [0.687, 11.032, 17.482], [0.693, 2.005, 17.48], [6.672, 3.51, 18.173], [6.665, 6.515, 18.177], [6.67, 9.526, 18.175], [6.667, 0.497, 18.164], [3.242, 3.508, 18.713], [3.245, 6.517, 18.721], [3.242, 9.526, 18.718], [3.246, 0.498, 18.704], [5.027, 5.009, 19.108], [5.027, 8.026, 19.112], [5.028, 11.032, 19.104], [5.026, 2.002, 19.104], [7.819, 5.01, 19.781], [7.819, 8.024, 19.783], [7.818, 11.028, 19.769], [7.818, 2.007, 19.768], [1.555, 6.517, 20.205], [1.555, 9.517, 20.201], [1.547, 0.498, 20.174], [1.557, 3.518, 20.198]]}}], "run_times": ["structure search with the learned potential PET-MAD, 6 runs (121 to 204 atoms): 577 to 1,094 s each on 16 vCPUs (AMD EPYC).", "r²SCAN relaxation in our DFT code, 2 runs (192 to 204 atoms): 442 to 730 s each on 16 vCPUs (Intel Xeon).", "r²SCAN single point in our DFT code (204 atoms): 267 s on 60 vCPUs (AMD EPYC).", "r²SCAN single point in our DFT code (192 atoms): 120 s on 60 vCPUs (Intel Xeon)."]}